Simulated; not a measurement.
{"formula": "YTi3", "space_group": "P6_3/mmc", "property": "plasma frequency and Fermi velocity", "method": {"name": "r²SCAN", "program": "The DFT code and BoltzTraP2 26.3.1", "known_error": "In our tests on 28 metals, its plasma frequencies missed the measured ones by 13% in the median and were mostly too high, most of all in the magnets Fe and FeSn, at 1.7 and 2.6 times the measured."}, "notes": ["BoltzTraP2 interpolated the bands from 294 irreducible k-points. The sums over the Fermi surface are at 300 K, without spin–orbit coupling, averaged over magnetic domains. The plasma frequency is Drude's, unscreened. All electrons are taken to have one mean free path λ, which isn't calculated. Correlations that make electrons heavier are left out.", "These are the figures of the magnetic order that is given, and can change much with that order.", "The remaining notes are on the crystal's structure and ground state.", "r²SCAN can give a metal moments that are too large, or that the real one lacks, and can choose the wrong order."], "caution": "The crystal's structure or ground state is in some doubt; see the notes after the results.", "structure": {"cell": {"a": 6.355, "c": 4.801}, "sites": [["Y", "2c", "1/3", "2/3", 0.25], ["Ti", "6h", 0.8492, 0.6984, 0.25]], "relaxed_in": "r²SCAN", "starting_structure": "a calculated one from the Open Quantum Materials Database"}, "values": {"plasma_frequency_eV": 2.16, "rms_fermi_velocity_1e5_m_per_s": 2.01, "resistivity_times_mean_free_path_1e-16_ohm_m2": 23.1, "lowest_plasma_frequency_eV": 1.96, "highest_plasma_frequency_eV": 2.25, "resistivity_times_mean_free_path_along_best_axis_1e-16_ohm_m2": 21.9, "resistivity_times_mean_free_path_along_worst_axis_1e-16_ohm_m2": 25.8}, "ground_state": {"method": "r²SCAN", "program": "dft", "energy_above_hull_meV_per_atom": 199, "magnetic_order": "antiferromagnetic"}, "notes_on_the_results": {"notes": ["The plasma frequency is 2.25 eV in the ab plane and 1.96 along c, with a root mean square of 2.16. On their own k-mesh, these sums have 0.93 states per eV and atom at the Fermi level.", "The resistivity times λ is 21.9 × 10⁻¹⁶ Ω m² in the ab plane and 25.8 along c, with a harmonic mean of 23.1.", "The remaining notes are on the crystal's structure and ground state.", "In its magnetic order, a distortion strains the crystal by up to 0.4% and shifts atoms by up to 0.04 Å, which is averaged out in the structure that is given."]}, "run_times": {"this_property": ["r²SCAN single point with band energies, 5 runs (16 atoms, 352 k-points, spin-polarised): from 37 s (bands at 294 k-points) to 2.8 min (bands at 320 k-points) on 16 vCPUs, summing to 7.3 min.", "BoltzTraP2, band interpolation and Boltzmann transport, 3 runs (16 atoms, 40 bands): from 7 s (48 irreducible k-points) to 9 s (294 irreducible k-points) on 4 vCPUs (AMD EPYC), summing to 23 s.", "Together these used 2.0 vCPU-hours."]}}